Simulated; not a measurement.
{"formula": "Ti2PdPtGe2", "space_group": "Pm", "property": "spin–orbit splittings at the band edges", "method": {"name": "r²SCAN with spin–orbit coupling", "program": "dft", "known_error": "In our tests on 11 semiconductors with no atom heavier than tellurium, r²SCAN's split-off energies were typically 5% under the measured ones (in Carrier and Wei, arXiv:cond-mat/0403409), while its gaps are usually too narrow, and its spin splittings have had only one test against measurement (Sakano et al., arXiv:1205.3005)."}, "notes": ["The bands, and so the gap, were made self-consistent with spin–orbit coupling, with no atom moved.", "Coordinates of k are in the reciprocal axes of the conventional cell.", "The remaining notes are on the crystal's structure and ground state.", "In an intermetallic compound, boride, carbide or silicide of a transition metal, the gap in r²SCAN can be too wide as well as too narrow."], "values": {"r²SCAN_gap_without_the_coupling_eV": 0.92, "r²SCAN_gap_with_the_coupling_eV": 0.84, "valence_top_at": "Γ", "conduction_bottom_at": "near k = (0.5, 0.48, −0.5)", "valence_spin_splitting_meV": 0, "conduction_spin_splitting_meV": 9, "conduction_spin_splitting_coefficient_α_eV_Å": 0.14}, "structure": {"cell": {"a": 7.266, "b": 4.195, "c": 13.912, "beta": 100.02}, "sites": [["Ti", "1a", 0, 0, 0], ["Ti", "1a", 0.2495, 0, 0.75], ["Ti", "1a", 0.4993, 0, 0.5001], ["Ti", "1a", 0.7495, 0, 0.249], ["Ti", "1b", 0.0001, 0.5, 0.4999], ["Ti", "1b", 0.2491, 0.5, 0.249], ["Ti", "1b", 0.4994, 0.5, 0.0002], ["Ti", "1b", 0.7499, 0.5, 0.75], ["Pd", "1a", 0.187, 0, 0.5624], ["Pd", "1a", 0.6871, 0, 0.0618], ["Pd", "1a", 0.9371, 0, 0.8126], ["Pd", "1b", 0.1868, 0.5, 0.0619], ["Pt", "1a", 0.4372, 0, 0.3123], ["Pt", "1b", 0.4374, 0.5, 0.8127], ["Pt", "1b", 0.6874, 0.5, 0.5622], ["Pt", "1b", 0.9369, 0.5, 0.3123], ["Ge", "1a", 0.1249, 0, 0.3755], ["Ge", "1a", 0.3742, 0, 0.1236], ["Ge", "1a", 0.6265, 0, 0.8755], ["Ge", "1a", 0.8766, 0, 0.6258], ["Ge", "1b", 0.123, 0.5, 0.8751], ["Ge", "1b", 0.3728, 0.5, 0.6245], ["Ge", "1b", 0.6243, 0.5, 0.3746], ["Ge", "1b", 0.8741, 0.5, 0.1235]], "relaxed_in": "r²SCAN", "starting_structure": "a calculated one from the Open Quantum Materials Database"}, "ground_state": {"method": "r²SCAN", "program": "dft", "energy_above_hull_meV_per_atom": 33, "magnetic_order": "none"}, "notes_on_the_results": {"notes": ["Without the coupling, the valence edge at Γ has three levels within 1.5 meV. With it, the second pair of levels there lies under 1 meV lower than the first, and the third 229 meV lower. The closest fit to one threefold level has a split-off energy of 229 meV. That doesn't count as a value, since without the coupling another level lies only 245 meV beyond them, and may be among those pairs.", "Without the coupling, the conduction edge isn't a threefold level that lies clear of the other bands, so it gets no split-off energy.", "Spins at the valence edge: the band's two branches lie within 1 meV of each other. At Γ the level is fourfold, or nearly, so no one linear coefficient describes it.", "Spins at the conduction edge: the band's two branches lie 8.6 meV apart. The edge lies 0.031 Å⁻¹ from the zone-boundary point k = (0.5, 0.5, −0.5), where time reversal makes them meet, and 2.0 meV lower than the band there. Near that point they part by 2αk, with a linear coefficient α of 0.14 eV Å roughly across [3 0 1] and next to nothing along it. The spins turn the opposite way to k as k goes round the point, in Dresselhaus's pattern. Their component along any one axis makes up at most 51% of their squared length, with each direction of k weighted by its splitting squared. Rashba's pattern makes up 0% of the spins' squared length, with the same weights."]}, "run_times": {"this_property": ["r²SCAN+SOC single point with band energies (24 atoms, 40 k-points, with a search for the band edges over many further k-points): 6.3 min on 16 vCPUs (Intel Xeon)."]}}